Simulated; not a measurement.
{"formula": "InSb3S6", "space_group": "P2_1/m", "property": "lattice thermal conductivity", "of": {"temperature_K": 300}, "method": {"name": "the phonons' Boltzmann equation with three-phonon, four-phonon and isotope scattering, and wave-like tunnelling between branches, on forces from r²SCAN+rVV10", "program": "The DFT code, phono3py 4.13 and FourPhonon 1.3, with our own scripts for the force constants", "known_error": "Our test against measurement left out runs that failed such a check."}, "notes": ["The crystal is taken as perfectly ordered, and any mixing of its elements on one kind of site, as in a solid solution, would usually lower the conductivity, and greatly if their masses differ widely.", "An element's sites are numbered in the order in which the structure lists them.", "Wavevectors q are in the reciprocal axes of the conventional cell.", "The values leave out spin–orbit coupling.", "The remaining notes are on the crystal's structure and ground state.", "The gap in r²SCAN+rVV10 is typically 20 to 30% too narrow, by our tests."], "caution": "Some of these results are doubtful; see the notes after them.", "values": {"conductivity_W_per_m_K": null}, "structure": {"cell": {"a": 12.281, "b": 3.746, "c": 12.401, "beta": 104.09}, "sites": [["In", "2e", 0.055, 0.25, 0.2737], ["Sb", "2e", 0.2428, 0.25, 0.5917], ["Sb", "2e", 0.5589, 0.25, 0.1437], ["Sb", "2e", 0.8386, 0.25, 0.9449], ["S", "2e", 0.0228, 0.25, 0.8869], ["S", "2e", 0.2344, 0.25, 0.1989], ["S", "2e", 0.2786, 0.25, 0.8033], ["S", "2e", 0.5981, 0.25, 0.9575], ["S", "2e", 0.6254, 0.25, 0.4225], ["S", "2e", 0.9477, 0.25, 0.5994]], "relaxed_in": "r²SCAN+rVV10", "starting_structure": "a calculated one from the Alexandria database"}, "ground_state": {"method": "r²SCAN+rVV10", "program": "dft", "energy_above_hull_meV_per_atom": 104, "magnetic_order": "none"}, "notes_on_the_results": {"notes": ["The conductivity isn't settled, since much of the heat would pass by tunnelling between modes, which this method overestimates in a crystal of weakly bound layers, chains or molecules.", "The solution itself came to 0.98 W/(m K), as a mean over directions. That and the figures below may be far off, and count as no values. The force constants were fitted to the forces in 70 randomly displaced supercells, with Born charges found by perturbation theory with r²SCAN.", "By direction, the solution came to 0.29 W/(m K) along a, 2.26 along b and 0.37 along c, and its principal values are 0.28, 0.40 and 2.26. The lowest lies 16° from a. The lowest isn't settled, since much of it is tunnelling between modes, which this method overestimates across weakly bound layers or chains. The middle principal value, 0.40, may be too high, since 49% of it is tunnelling between modes, which this method overestimates across weakly bound chains or molecules.", "The heat capacity is 1.39 MJ/(m³ K). In displacements as large as classical thermal motion's, the cubic forces are 19% of the harmonic ones. The strongest bonds set that figure, which says little of a loosely held atom. Over all the modes, most of which carry little heat, the phonons' widths are on average 6.1% of their frequencies. Four-phonon collisions make 10% of the scattering of those that carry the heat.", "Half of the heat is carried by phonons below 41 cm⁻¹, and nine tenths below 124, in a spectrum that reaches 339. Half is carried by free paths of over 6.0 nm, in modes that hold 3.4% of the heat capacity. Half is carried by phonons that are faster than 1.6 km/s, and half by those that live longer than 3.2 ps. These medians follow whichever modes still carry the heat, so more scattering can raise them.", "By frequency, in steps of 20 cm⁻¹ from zero, the shares of the heat are 17, 33, 17, 14, 8, 2, 1, 2, 1 and 2%, with 5% above 200. By branch, counted from the lowest at each wavevector, the first 6 carry 14, 10, 6, 6, 10 and 8%, and the other 54 together 46%.", "These are the 8 modes with the largest shares of the heat on this mesh of 325 wavevectors, each with its number of equivalent wavevectors, its frequency, speed and lifetime, and their joint share: branch 5 at q = (1/5, 1/13, 0), ×4, 30 cm⁻¹, 3.2 km/s, 5.4 ps, 1.4%; branch 5 at q = (0, 1/13, 0), ×2, 29 cm⁻¹, 3.5 km/s, 5.9 ps, 1.2%; branch 1 at q = (0, 1/13, 0), ×2, 4 cm⁻¹, 1.5 km/s, 30 ps, 1.1%; branch 6 at q = (1/5, 1/13, −1/5), ×4, 34 cm⁻¹, 3.2 km/s, 4.2 ps, 1.0%; branch 6 at q = (0, 1/13, 1/5), ×4, 33 cm⁻¹, 2.8 km/s, 5.1 ps, 1.0%; branch 4 at q = (2/5, 1/13, 0), ×4, 30 cm⁻¹, 3.0 km/s, 5.5 ps, 0.9%; branch 2 at q = (0, 1/13, 0), ×2, 12 cm⁻¹, 1.8 km/s, 15 ps, 0.8%; branch 6 at q = (2/5, 1/13, −1/5), ×4, 35 cm⁻¹, 3.1 km/s, 5.0 ps, 0.8%. The modes nearest Γ also stand for the longer waves that the mesh misses, so their shares, and those of the lowest frequencies, depend on the mesh.", "It would be 11% higher without four-phonon scattering, the same with one isotope of each element, and 11% lower by relaxation times, which treat every collision as resisting the flow. Tunnelling between modes gives 25% of it, or 0.25 W/(m K), which is left out of the shares of the heat above. Our own correction for the longest sound waves, which phono3py's mesh samples poorly, gives 5% of the conductivity. In grains of 100 nm, whose walls scatter every phonon, it is 0.91 W/(m K), or 93% as much. That includes 0.25 W/(m K) of tunnelling, which was calculated again with the walls' scattering added to the modes' widths. Of the heat in those grains, tunnelling aside, half is carried below 45 cm⁻¹ and nine tenths below 130, and the lowest three branches carry 28%. Tunnelling isn't calculated again for the mean values without four-phonon scattering and with one isotope of each element, but is held at 0.25 W/(m K).", "By the fitted force constants, the lowest optical mode at Γ is 16 cm⁻¹, moving the atoms mostly along b, with 57% of its kinetic energy on Sb (24% on Sb3 and 20% on Sb2) and 33% on S; and the lowest mode of the waves that double the cell, at q = (0, 0, 1/2), is 7 cm⁻¹, with 53% of its kinetic energy on Sb (26% on Sb2 and 19% on Sb1), 29% on S and 17% on In. Under 40 cm⁻¹ the fit can be off by tens of cm⁻¹, and can hide a weak instability. A mode can be low because its atoms are heavy, so these shares needn't show which atom is held most loosely.", "At 300 K its phonons are strongly damped. Heat then also shifts their frequencies, which is left out, and can change the value by a third or more.", "Its harmonic spectrum, by frozen waves, leaves it unsettled whether any mode is imaginary."]}, "run_times": {"this_property": ["Drawing of randomly displaced supercells: 1 s on 4 vCPUs (AMD EPYC).", "r²SCAN+rVV10 single point, 74 runs: from 12 s (60 atoms, 5 k-points) to 52 s (100 atoms, 2×2×2 k-mesh) on 16 vCPUs (AMD EPYC), summing to 31 min.", "r²SCAN DFPT permittivity and Born charges with their ground state (20 atoms, 42 k-points, further k-points of its own for the field's response): 1.9 min on 16 vCPUs (AMD EPYC).", "phono3py and FourPhonon, phonon Boltzmann transport with three-phonon scattering and randomly sampled four-phonon processes, after a fit of force constants to given forces (20 atoms, 325 three-phonon q-points): 5.6 min on 16 vCPUs (AMD EPYC).", "Together these used 10 vCPU-hours."]}}